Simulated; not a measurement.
{"property": "adsorption energy", "adsorbate": "B2H6", "adsorbate_name": "diborane", "adsorbate_formula": "H6B2", "surface": "a free monolayer of h-BN", "series": ["Adsorption of B2H6 on layered materials, changing the material"], "definition": "The energy of the slab with one adsorbate, less those of the relaxed clean slab and the free adsorbate, so that a negative one means binding. It has no zero-point, thermal or spin–orbit term.", "method": "Plane-wave PAW DFT, with a dipole correction and Gaussian smearing of 0.01 eV, extrapolated to none. r²SCAN+rVV10 relaxed the slabs at a cutoff of 570 eV with the Γ point. rev-vdW-DF2, RPBE-D3, HSE06-D3 and ωB97M-V are self-consistent single points on those structures, at 510 eV (570 for ωB97M-V). D3 is the dftd3 library's, with zero damping for RPBE and Becke–Johnson damping for HSE06. The free adsorbate is in a box, at Γ. The DFT code's cutoffs are the middle of a smooth edge, and its single points have its search for lower electronic states. The slab's runs have no spin, and that with the adsorbate was tested for a magnetic state.", "slab": "The sheet has the bulk crystal's lattice, and one atom is held so that it can't drift. Its cell has 25 B and 25 N, and one adsorbate on one side, which is 0.74 per nm².", "search": "The learned potential PET-MAD with D3 proposed poses from 80 starts and 48 further moves. DFT took a few steps in 9 trials, and went on to relax 4. The search was for the whole molecule, and didn't look for its reactions, whose products may lie much lower. Starts were put in contact, so a barrier may lie between the gas and a structure here.", "known_errors": "Against 9 measured energies of hydrocarbons, N₂ and CO on graphite or graphene, r²SCAN+rVV10 passed our check. It missed them by 0.01 eV on average (3% of their mean), and changes between like cases by 0.02 eV (7%). The other methods' errors in the energies were 6% in rev-vdW-DF2 and 6% in RPBE-D3. None of those adsorbates had B, so this case counts as unchecked. In 76 adsorptions of molecules on silicon and, less often, its oxide and nitride, mostly weak ones, the mean differences from our values corrected to CCSD(T) were 8% (0.05 eV) for r²SCAN+rVV10, 10% for rev-vdW-DF2, 12% for ωB97M-V, 15% for RPBE-D3 and 17% for HSE06-D3. In 70 random cases, two searches that were at least as thorough as this one differed by over 0.05 eV in five (by up to 1.2 eV, or about 50%), and in a sixth only one of them found a minimum with the molecule whole. So a lower structure is missed in a few per cent or more. In 25 cases, 1.3 to 2 times the area moved the energy by 0.02 eV on average (1%), and 0.19 at most. In 27 cases on nine crystalline faces, a slab half as thick again moved it by 0.01 eV on average (1%) and 0.08 at most, but on rutile TiO₂(110) the thickness moved it by up to 0.3 eV (12%).", "adsorption_energy_eV": {"r²SCAN+rVV10": -0.23, "rev-vdW-DF2": -0.23, "RPBE-D3": -0.23, "HSE06-D3": -0.25, "ωB97M-V": -0.26}, "agreement": "The 5 functionals agree on the sign. They span 0.03 eV, or 13% of r²SCAN+rVV10's value.", "in_r²SCAN+rVV10": {"geometry": {"about": "A bond here is a distance within 0.4 Å of the sum of two covalent radii, or 0.3 Å with H.", "binding": "No atom of it is within bonding distance of the surface, and it has no ordinary hydrogen bond.", "pair_that_comes_nearest_to_a_bond_ang": {"adsorbate H to surface B": 2.56}, "height_of_its_lowest_B_over_the_outermost_B_and_N_ang": 3.33, "its_most_changed_bonds_free_and_adsorbed_ang": {"B–H": [[1.313, 1.309], [1.313, 1.317], [1.313, 1.309], [1.313, 1.316]]}, "largest_move_in_the_slab_but_for_H_ang": {"B": 0.06}, "shortest_distance_to_its_periodic_images_ang": 9.37}, "parts_of_the_energy_eV": {"straining_the_slab": 0.0, "straining_the_adsorbate": 0.0, "joining_the_two_in_those_shapes": -0.23}, "rVV10's_term_within_the_whole_eV": -0.14, "bader_charges_e": {"net_on_the_adsorbate's_atoms": -0.01}, "dipole_of_the_free_adsorbate_debye": 0.0, "shift_of_the_vacuum_level_on_adsorption_eV": 0.03, "structure": {"about": "In Å, from the slab's nearest atom, with z along the outward normal.", "cell_ang": [[12.503, 0.0, 0.0], [-6.251, 10.828, 0.0], [0.0, 0.0, 21.0]], "adsorbate": ["B -1.29 -0.27 3.38", "H -0.69 -1.28 3.48", "H -0.93 0.54 4.35", "H -2.47 -0.25 3.27", "B -0.42 1.25 3.37", "H -1.03 2.27 3.26", "H -0.76 0.44 2.41", "H 0.77 1.24 3.47"], "nearest_atoms_of_the_slab": ["B 0.00 0.00 0.00", "N -1.25 -0.72 0.01", "N 0.00 1.44 0.01", "B -2.50 0.00 0.02", "B -1.25 2.17 0.02", "N -2.50 1.45 0.03", "N 1.25 -0.72 0.01", "N -1.25 3.61 0.03", "N -3.75 -0.72 0.03", "B -1.25 -2.17 0.03", "B 1.25 2.17 0.03", "N 2.50 1.45 0.03", "N 0.00 -2.89 0.03"]}}, "orbital_levels_from_the_vacuum_eV": {"about": "A thin slab's edges differ from a thick crystal's, and may be those of either face. An empty level within 1.2 eV of the vacuum is left out.", "r²SCAN+rVV10": {"clean_slab_over_the_whole_zone": {"highest_filled": -6.03}, "free_adsorbate": {"highest_filled": -8.14, "lowest_empty": -1.6}, "clean_slab_on_the_mesh": {"highest_filled": -6.44}, "with_the_adsorbate_on_the_mesh": {"highest_filled": -6.46, "lowest_empty": -1.57, "shares_of_those_on_the_adsorbate": [0.0, 0.94]}}, "HSE06": {"clean_slab_over_the_whole_zone": {"highest_filled": -6.57}, "free_adsorbate": {"highest_filled": -8.85, "lowest_empty": -1.37}, "clean_slab_on_the_mesh": {"highest_filled": -7.0}, "with_the_adsorbate_on_the_mesh": {"highest_filled": -7.03, "lowest_empty": -1.24, "shares_of_those_on_the_adsorbate": [0.0, 0.93]}}}, "runs_below": "They are those on the slab with its adsorbate, and any that ran out of memory. The references' had like inputs, and are left out with their warnings. The first steps were stopped after six on purpose, which the DFT code can call a failure.", "run_times": ["search for poses with the learned potential PET-MAD-S 1.6.0 and D3 (58 atoms): 684 s on 16 vCPUs (AMD EPYC).", "r²SCAN+rVV10 first steps from several poses in the DFT code, 3 runs (58 atoms): 30 to 517 s each on 8 vCPUs (AMD EPYC, Intel Xeon).", "r²SCAN+rVV10 relaxation, 4 runs (58 atoms): 13 to 32 s each on 8 vCPUs (AMD EPYC, Intel Xeon).", "r²SCAN+rVV10 single point, 2 runs (58 atoms): 77 to 121 s each on 8 vCPUs (Intel Xeon).", "rev-vdW-DF2 and RPBE single points (58 atoms): 16 s on 8 vCPUs (AMD EPYC).", "HSE06 single point (58 atoms): 102 s on 8 vCPUs (AMD EPYC).", "ωB97M-V single point (58 atoms): 295 s on 8 vCPUs (AMD EPYC)."]}